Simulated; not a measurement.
{"formula": "Na2LiCuF6", "space_group": "P2_1/c", "property": "orbital make-up of the electronic states", "method": {"name": "r²SCAN, with Löwdin's projections of the states", "program": "our DFT code", "known_error": "In our tests on 61 crystals, our DFT code and VASP agreed within 0.05 eV on a centre and 1 point on a share nine times in ten, but another choice of orbitals often changes a share by 10 to 60% of itself, and typically moves a centre by 0.1 eV, or by 0.3 for an early metal's d and 0.7 for a metal's p."}, "notes": ["Our DFT code projects the states on free atoms' orbitals, made orthogonal by Löwdin's method, and our own script averages over energy, so counts and shares are approximate.", "A shell's centre is the mean energy of the middle 80% of its filled states, over all its element's atoms, and its marks are the means around their 10% and 90% points. Its count includes its share of the bonds, so a formally empty shell has one too.", "What a shell has below the lowest energy that is counted, as in the 2s bands of N, O and F, is left out, so its count can be short.", "Energies are from the valence-band top, and states are counted down to −12 eV. A shell may have gaps between its marks, so its centre is a mean and needn't be a level. Weight in a distant band can pull a mark far out, and the centre too.", "The shares of the highest filled and the lowest empty state are means over any states that are degenerate with them. Those within 0.3 eV can differ, since a flatter band nearby can outweigh that state.", "The rest of the states lies in shells that aren't named, such as most elements' outer s, or in no orbital, as between the atoms. Most metals' empty p shells aren't projected on, so their neighbours' counts and shares take in part of that weight.", "The remaining notes are on the crystal's structure and ground state.", "r²SCAN can choose the wrong magnetic order, or give one to a crystal that really has none."], "caution": "The crystal's structure or ground state is in some doubt; see the notes after the results.", "structure": {"cell": {"a": 5.264, "b": 5.431, "c": 9.151, "beta": 124.93}, "sites": [["Na", "4e", 0.2345, 0.057, 0.7492], ["Li", "2a", 0, 0, 0], ["Cu", "2d", 0.5, 0, 0.5], ["F", "4e", 0.1644, 0.1955, 0.4541], ["F", "4e", 0.26, 0.7132, 0.451], ["F", "4e", 0.3491, 0.0271, 0.2575]], "relaxed_in": "r²SCAN", "starting_structure": "a calculated one from the Alexandria database"}, "values": {"filled_shells": {"Cu 3d": {"electrons_per_atom": 8.7, "centre_eV": -3.13, "lower_mark_eV": -5.2, "upper_mark_eV": -0.6}, "F 2p": {"electrons_per_atom": 5.7, "centre_eV": -1.8, "lower_mark_eV": -3.8, "upper_mark_eV": -0.6}}, "shares_within_0.3_eV_of_the_valence_band_top_percent": {"F 2p": 72, "Cu 3d": 26, "the rest": 2}, "shares_within_0.3_eV_of_the_conduction_band_bottom_percent": {"Cu 3d": 57, "F 2p": 40, "the rest": 3}, "shares_of_the_highest_filled_state_percent": {"F 2p": 72, "Cu 3d": 27, "the rest": 2}, "shares_of_the_lowest_empty_state_percent": {"Cu 3d": 58, "F 2p": 38, "the rest": 3}}, "ground_state": {"method": "r²SCAN", "program": "our DFT code", "energy_above_hull_meV_per_atom": 0, "magnetic_order": "antiferromagnetic"}, "notes_on_the_results": {"notes": ["The remaining notes are on the crystal's structure and ground state.", "Without a U, the gap in r²SCAN of a compound with moments on an open d shell can be several times too narrow."]}, "run_times": {"this_property": ["Our DFT code, r²SCAN single point with density of states (40 atoms, 60 k-points, 440-point k-mesh for the density of states, spin-polarised): 3.3 min on 16 vCPUs (AMD EPYC)."]}}